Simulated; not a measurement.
{"formula": "CaFe2P2", "space_group": "I4/mmm", "property": "surface energy and work function", "of": {"face": "(1 0 3)", "termination": "Fe, with P at 0.45 Å beneath it as cut"}, "method": {"name": "r²SCAN on a slab", "program": "dft", "known_error": "In our r²SCAN tests on four faces of Fe and Ni, work functions were 0.25 to 1.0 eV too low, and Fe's mean surface energy matched measurement; other magnets' are untested."}, "notes": ["The slab was started in the crystal's magnetic order, and no other was tried at the face.", "The surface stress is rough: in our test on one face of a metal, it went from 0.8 to 1.9 N/m with the mesh and the thickness.", "The moments are sizes, for each element's outermost atoms, however deep those lie. Each is within a sphere whose radius is about 0.4 of its atom's shortest bond, so a change in that bond at the face changes the value by that alone.", "The cut breaks 13.2 Ca–P (3.07 to 3.13 Å), 6.6 Fe–Fe (2.65 to 2.71 Å) and 6.6 Fe–P (2.26 Å) bonds per nm², for the two new faces together.", "The slab is bare and stoichiometric. A learned potential (PET-OMat) chose its cut and starting positions, from which r²SCAN relaxed it. A reconstruction may have been missed, and no other thickness was tried.", "The remaining notes are on the crystal's structure and ground state.", "In square sheets of Fe in tetrahedra, r²SCAN gives moments that are too large, and often a gap. Real crystals with such sheets are mostly metals, with smaller moments or, as in FeSe and LiFeAs, no magnetic order.", "r²SCAN can give a metal moments that are too large, or that the real one lacks, and can choose the wrong order."], "caution": "The crystal's structure or ground state is in some doubt; see the notes after the results.", "structure": {"cell": {"a": 3.79, "c": 11.166}, "sites": [["Ca", "2a", 0, 0, 0], ["Fe", "4d", 0, 0.5, 0.25], ["P", "4e", 0, 0, 0.3601]], "relaxed_in": "r²SCAN", "starting_structure": "a measured one from the Crystallography Open Database", "slab": {"atoms": 50, "thickness_A": 13.3, "surface_cell": {"a": 7.58, "b": 8.16, "gamma": 77.6}}}, "values": {"surface_energy_J_per_m2": 0.9, "work_function_eV": 3.68, "tensile_surface_stress_averaged_over_directions_N_per_m": 0.9, "outer_atoms_move_out_from_slab_middle_A": {"Fe": -0.08}, "moment_within_spheres_of_topmost_atoms_μB": {"Fe": 2.72}, "their_moment_within_spheres_in_the_crystal_μB": {"Fe": 2.21}}, "ground_state": {"method": "r²SCAN", "program": "dft", "energy_above_hull_meV_per_atom": 0, "magnetic_order": "antiferromagnetic"}, "notes_on_the_results": {"notes": ["The remaining notes are on the crystal's structure and ground state.", "Its volume ends 8% larger and its cell's c ends 12% longer than in the measured structure from which it began, which is beyond the usual error.", "In its magnetic order, a distortion strains the crystal by up to 1.3%, which is averaged out in the structure that is given."]}, "run_times": {"this_property": ["The learned potential PET-OMat, first guess at the structure, which DFT may not use (10 atoms): 10 s on 4 vCPUs (Intel Xeon).", "The learned potential PET-OMat, screening and relaxations of candidate slabs, 3 runs (at most 96 atoms): from 82 s (1 face) to 4.2 min (12 faces) on 16 vCPUs (AMD EPYC), summing to 7.0 min.", "r²SCAN relaxation in a fixed cell, 4 runs (spin-polarised, cell with vacuum): from 71 s (30 atoms, 30 k-points, 7 steps) to 4.0 min (30 atoms, 49 k-points, 5 steps) on 16 vCPUs (AMD EPYC), summing to 9.3 min.", "r²SCAN single point, 7 runs (spin-polarised): from 26 s (10 atoms, 1,320 k-points) to 3.2 min (50 atoms, 56 k-points, cell with vacuum) on 16 vCPUs (AMD EPYC), summing to 11 min.", "Together these used 7.4 vCPU-hours.", "These runs were for 4 cuts of its faces together."]}}